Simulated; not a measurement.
{"material": "amorphous In₄₆Sn₂₄Zn₂₀Ga₁₀ oxide", "nominal_atomic_percent": {"Ga": 3.97, "In": 18.25, "O": 60.32, "Sn": 9.52, "Zn": 7.94}, "how_its_cells_were_made": "The learned potential PET-MAD-S 1.6 cooled 6 melts of about 99 atoms (starting temperature 3500 to 4000 K) at 78 to 87 K/ps, with its pressure corrected to DFT's, to 45% of their starting temperature, and then to 300 K in a few ps. VASP, in r²SCAN+rVV10 without spin, then relaxed each glass's atoms and volume at 0 K. Springs kept the hot anions from pairing. So fast a quench leaves more disorder than a real glass has, and the composition may really crystallise or unmix.", "cells": 6, "density": {"method": "The volume that VASP's r²SCAN+rVV10 gave after the learned potential's quench.", "known_error": "It was 4% from the measured density (root mean square) in 45 oxide glasses and dense films.", "g_per_cm3": 6.45}, "thermal_conductivity": {"method": "Calculated by the harmonic theory of Allen and Feldman, in r²SCAN+rVV10 without spin, by our plane-wave PAW DFT code. That relaxed each cell's atoms again at its volume, to 0.003 eV/Å, and found its force constants by perturbation theory, at 500 eV and Γ. They were interpolated to 4×4×4 wavevectors, with the long-ranged forces of the Born charges. A mode's diffusivity sums its couplings to the others by the heat flux, and we gave that sum's delta function a Gaussian's standard deviation of 1 to 1.1 meV, which is four spacings of the lower half of the modes. The modes have Bose–Einstein statistics, and the structure is frozen at every temperature. Anharmonicity, the long free paths of sound waves, any electrons' heat and a film's interfaces are left out.", "known_error": "It usually reads low, and it failed its check on films. For about 55 bulk oxide glasses at room temperature, it gave a median 0.8 of the measured value, and 0.65 to 1.1 for eight in ten. About a quarter of those were measured as diffusivities, which we multiplied by our own heat capacities. For 19 oxide and nitride films the median was 0.8 too, but that range was 0.5 to 1.6, and it predicted the changes between one laboratory's films no better than assuming none. In–Zn and In–Ga–Zn oxides read 0.45 to 0.75, and no oxide of Hf or Zr could be checked. Other temperatures are nearly unchecked, and the cold values can be much lower still, as Si₃N₄'s was at 100 K.", "numerical_tests": "In tests on three to fourteen oxide cells each, other k-points, a higher cutoff or HSE06 moved the value at 300 K by under 2%. Twice the atoms moved Al₂O₃'s by 2%, and SiO₂'s by −1 ± 8%. VASP's force constants, with our own sum, agreed within 3% in two cells.", "cautions": ["Some of these results are doubtful; see the notes after them."], "at_300_k_w_per_m_k": 0.771, "its_standard_error_over_the_cells": 0.02, "by_cell_at_300_k_w_per_m_k": {"1": 0.747, "2": 0.841, "3": 0.782, "4": 0.739, "5": 0.768, "6": 0.748}, "thermal_diffusivity_at_300_k_mm2_per_s": 0.306, "by_temperature_w_per_m_k": {"100 K": 0.433, "150 K": 0.567, "200 K": 0.661, "250 K": 0.726, "300 K": 0.771, "400 K": 0.825, "500 K": 0.855, "600 K": 0.872}, "notes_on_the_results": {"cautions": ["In cell 5, some interpolated modes away from Γ are imaginary, and are left out."]}}, "minimum_thermal_conductivity": {"method": "Cahill and Pohl's formula, for comparison, with the speeds of sound from Voigt's averages of VASP's r²SCAN+rVV10 elastic constants. For those a learned potential proposed how the ions follow a strain.", "known_error": "For about 75 oxides and nitrides, the value at 300 K was a median 1.0 times the measured one, and 0.7 to 1.6 for eight in ten. Such cells' Young's moduli average about a fifth under the measured ones, so the speeds are probably a tenth low.", "longitudinal_and_transverse_speeds_km_per_s": [4.98, 2.47], "at_300_k_w_per_m_k": 0.9, "at_high_temperature_w_per_m_k": 1.0}, "thermodynamics": {"method": "Our harmonic sums over the same r²SCAN+rVV10 modes of our DFT code, at constant volume.", "known_error": "They weren't checked against measurements. They leave out anharmonicity, expansion, the glass transition and the configurational entropy.", "heat_capacity_j_per_g_k": {"100 K": 0.174, "150 K": 0.253, "200 K": 0.314, "250 K": 0.358, "300 K": 0.39, "400 K": 0.431, "500 K": 0.453, "600 K": 0.466}, "vibrational_entropy_at_300_k_j_per_k_and_mole_of_atoms": 21.6, "zero_point_energy_mev_per_atom": 63.1}, "vibrations": {"method": "Our sums over the same harmonic r²SCAN+rVV10 modes and Allen–Feldman diffusivities of our DFT code, with the cells pooled. A participation ratio is 1 where all atoms share a mode's energy equally.", "known_error": "They weren't checked against measurements. In four cells of various glasses, VASP's wavenumbers agreed within about 5 cm⁻¹ (root mean square). So small a cell describes the lowest band poorly, and overstates a localised mode's participation ratio.", "columns": ["per cent of the modes", "their mean diffusivity in mm²/s", "per cent of the conductivity at 300 K", "their mean participation ratio at Γ", "per cent of the infrared intensity at Γ, by the Born charges of every cell"], "by_wavenumber_per_cm": {"0 to 50": [1.8, 0.869, 6.6, 0.18, 0.1], "50 to 100": [9.2, 0.453, 17.2, 0.27, 1.3], "100 to 150": [11.9, 0.394, 19.1, 0.32, 2.1], "150 to 200": [9.8, 0.365, 14.2, 0.36, 4.1], "200 to 250": [8.8, 0.282, 9.5, 0.37, 5.6], "250 to 300": [7.2, 0.196, 5.1, 0.35, 6.8], "300 to 350": [6.5, 0.203, 4.5, 0.29, 10.8], "350 to 400": [6.0, 0.219, 4.2, 0.25, 13.2], "400 to 450": [6.2, 0.236, 4.4, 0.25, 15.9], "450 to 500": [6.6, 0.253, 4.6, 0.28, 13.3], "500 to 550": [6.4, 0.246, 4.0, 0.26, 8.9], "550 to 600": [6.2, 0.208, 3.0, 0.23, 6.7], "600 to 650": [5.5, 0.198, 2.3, 0.2, 5.2], "650 to 700": [4.5, 0.135, 1.1, 0.12, 3.4], "700 to 750": [2.7, 0.058, 0.3, 0.07, 1.8], "750 to 800": [0.7, 0.014, 0.0, 0.03, 0.4], "800 to 850": [0.1, 0.003, 0.0, 0.01, 0.1]}}, "dielectric_response": {"method": "Perturbation theory in r²SCAN+rVV10 by our DFT code, on a shifted 2×2×2 mesh, with the ions' part from the harmonic modes at Γ. One soft mode can dominate that part in a cell, so these are medians over every cell.", "known_error": "These weren't themselves checked against measurements. In 356 oxide cells both constants were a median 2% above those of a method in VASP, whose static constant erred by about 25% against measured oxides. That one was 1.6 to 1.8 times too high for five of nine films with much La or Zr, and only 0.4 to 0.6 of the four highest measured constants, those of Nb₂O₅, SrTa₂O₆, LaLuO₃ and a bismuth borate.", "electronic_dielectric_constant": 4.31, "static_dielectric_constant": 13.8, "mean_born_charges_e": {"Ga": 2.96, "In": 3.26, "O": -2.1, "Sn": 4.0, "Zn": 2.12}}, "run_times": ["r²SCAN+rVV10 relaxation, perturbation theory with a field and Allen–Feldman sums in our DFT code, 6 runs (98 to 101 atoms): 675 to 905 s each on 16 vCPUs (AMD EPYC)."]}